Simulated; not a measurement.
{"formula": "BaIn(BO3)F2", "space_group": "P6_3/m", "property": "Bader charges", "method": {"name": "r²SCAN, with Bader's analysis of the density", "program": "our DFT code", "known_error": "In our tests on over 100 crystals, our DFT code's and VASP's mean charges of an element differed by 0.01 e in the median, and by about 0.3 e at most, in perchlorates, where our DFT code's match a calculation with all the electrons."}, "notes": ["A Bader charge is not an oxidation state: in a salt it's usually smaller, and in an alloy it also counts how the atoms share the space.", "Our own script averages the atoms' charges, and gives any maximum of the density on a bond between two like atoms of a non-metal or metalloid to those atoms.", "The remaining notes are on the crystal's structure and ground state.", "The gap in r²SCAN is typically 20 to 30% too narrow, by our tests."], "values": {"mean_charges_e": {"Ba": 1.72, "In": 2.01, "B": 2.42, "O": -1.51, "F": -0.81}, "mean_basin_volumes_Å3": {"Ba": 23.3, "In": 12.0, "B": 1.4, "O": 13.9, "F": 14.1}}, "structure": {"cell": {"a": 5.022, "c": 9.76}, "sites": [["Ba", "2b", 0, 0, 0], ["In", "2c", "1/3", "2/3", 0.25], ["B", "2d", "2/3", "1/3", 0.25], ["O", "6h", 0.3673, 0.0962, 0.25], ["F", "4f", "1/3", "2/3", 0.0336]], "relaxed_in": "r²SCAN", "starting_structure": "a calculated one from the Open Quantum Materials Database"}, "ground_state": {"method": "r²SCAN", "program": "our DFT code", "energy_above_hull_meV_per_atom": 66, "magnetic_order": "none"}, "run_times": {"this_property": ["Our DFT code, r²SCAN single point with Bader charges (16 atoms, 256 k-points): 19 s on 4 vCPUs (AMD EPYC)."]}}